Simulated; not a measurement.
{"title": "A matched pair for the selective deposition of Ru: Ru(tmm)(CO)₃, with triazole as the inhibitor, on Cu(111) and on SiOCH", "precursor": "Ru(tmm)(CO)₃ [tricarbonyl(trimethylenemethane)ruthenium]", "inhibitor": "triazole [1,2,4-triazole]", "co-reactant": "H₂ [hydrogen]", "series": ["Selective deposition: Ru(tmm)(CO)₃ [tricarbonyl(trimethylenemethane)ruthenium], after each inhibitor, on two surfaces. The first is bare Cu(111), and the second is methylated amorphous SiO₂ (a model of SiOCH), with 2.8 Si–CH₃ and 1.4 OH per nm²"], "method": "Plane-wave PAW DFT, on periodic slabs. Learned potentials quenched any glass and proposed the poses and paths, and r²SCAN+rVV10 refined the lowest, so it gives the structures, bond lengths and charges. The other functionals' energies are single points on those structures, with hybrids only where the slab has a gap. A lower pose or path may exist, and only a few sorts of first reaction were searched. On a layer those were up to three sorts at what is left of the surface, and one attack on the inhibitor.", "known_errors": "Such calculations failed our test of whether they predict a measured selectivity. A kinetic rule, which we fixed beforehand, turned their energies into a call of growth on one surface, on the other, or with no selectivity. It was right for 22 of 50 published cases (44%), where always saying “no selectivity” is right for 25. Of the 25 selective cases it got 6 and had 3 backwards, and it called 9 of the other 25 selective. Where all the functionals agreed it was right for 19 of 38. On 24 further cases it got 11, as does that same guess. This tests the slabs, the energies and that rule together, and says nothing of any one energy's accuracy. The simpler comparisons of rates that are given here weren't tested themselves, and neither they nor the methods' agreement should be read as a forecast of whether or where a film grows. Each surface is one small, ideal patch, which is taken to stay as it is. A rate is that of the most reactive site that was found, however scarce, so a face with few such sites can seem as reactive as one with many. Steps, grain boundaries, dirt, later reactions, the precursor's decomposition in the gas and the growth of nuclei are left out, so a ratio of first steps' rates isn't a film's selectivity. This method's transition states missed our check against measurements: r²SCAN+rVV10 put 18 of 19, mostly of small molecules on silicon and metals, lower against the gas than experiments do, and was off by 0.38 eV on average (76% of their mean size, or 3.7 decades in a rate at 250 °C), and rev-vdW-DF2 by 0.30 eV (59%). A second check judged r²SCAN+rVV10's mean errors by pass marks that we fixed beforehand. Its measurements are mostly of small molecules, and its desorptions mostly of weakly bound ones, near 200 K. The 55 free-energy barriers to desorption from metals were 22% off, mostly too high, which passes, but is no better than guessing one value for all (rev-vdW-DF2 was 30% off, mostly too low, and misses). Without Au and Ag r²SCAN+rVV10's error is 32%, which would miss. The 31 on bare oxides and graphite were 18% off, which passes (rev-vdW-DF2 was 29% off, and misses). The 20 prefactors of desorption were 1.5 decades off, mostly too high, which only just passes, but is no better than guessing one value for all. The 16 free-energy barriers to a first reaction on metals were 26% off, mostly too low, which misses (rev-vdW-DF2 was 26% off, mostly too low, and misses). The 14 free-energy barriers to a layer's decomposition on metals were 51% off, mostly too high, which misses, and is no better than guessing one value for all (rev-vdW-DF2 was 50% off, and misses). The worst was four times too high, in a perfect layer that left its fragments no free site, and 3 more layers gave no value. The 10 chances that a precursor reacts at a collision were 4.2 decades off, too high in 8, which misses, and is no better than guessing one value for all (rev-vdW-DF2 was 4.0 decades off, too high in 8, and misses). About half of those references are our estimates from the dose that saturates a face, whereas the calculation is for its best site. The 12 chances that H₂ or CH₄ reacts at a collision with a metal were 1.6 decades off, too high in 12, which passes (rev-vdW-DF2 was 1.0 decades off, too high in 10, and passes). The 43 full layers' densities were 27% off, which misses. On metals the outcome was right for 42 of 43 molecules that react on heating, and 18 of 27 that leave whole, which misses. Another 5 of its slowest cases hadn't ended. No rate was checked for a precursor of Mo, Ru or Hf, on a native oxide, or for any precursor on a layer. The SiOCH slab may not be in its lowest form. ", "definitions": "Energies are electronic ones, in eV, with no zero-point term. A binding energy, a top and a reaction energy count from the surface and the molecule apart, and are negative where they lie lower. A reaction's top is its highest saddle, or what stands in for one, and its products may lie higher still. Its barrier is that top above the whole molecule's bound state, as it's given. No barrier was searched between that state and the gas or a path's start, so the desorption barrier is taken as the binding's size. A reaction's values are those of the site where its path was followed, and its product may lie lower at another. A table of the fastest reaction's rates takes each method's own fastest at each temperature. But on a layer each reaction's way in from the gas was followed too, and gives the top where it's the harder step. A layer's loss counts from the intact layer, with any co-reactant apart. It's that of one of the better-held molecules, so a weaker one may go sooner, and the last ones later. A method that has no value for it is given r²SCAN+rVV10's in the fates. Those and the uptakes are a freshly dosed layer's, before any co-reactant. A star marks what is bound to the surface, and ·H a molecule or ligand that has taken up a hydrogen.", "rates": {"about": "Rates are by transition-state theory, from each named method's energies on r²SCAN+rVV10's structures, with a value for each temperature. The spread is the range of the methods' logarithms. rev-vdW-DF2 and optB88-vdW are close kin, so their agreement shows little. Gases are ideal, with their translation, rigid rotation, symmetry number and spin. Calculated vibrations are r²SCAN+rVV10's harmonic ones, of the whole molecule and of the surface's light atoms that it engages. A small imaginary one counts as real, and any under 50 cm⁻¹ is raised to that. Estimated vibrations come from a rule of ours, which turns a gas's rigid motions into soft vibrations and is fitted to calculated ones, so their prefactors are only typical ones. On 919 calculated states, most of them outside that fit, it misses the free energy's thermal part by 12% on average (about 13-fold in a rate at 280 °C), and by far more with bulky ligands, so it's shifted to match a like calculated state where there is one. For a bulky precursor that is bonded or reacting on an insulator's layer, that shift instead comes from fits of ours to how tightly its structure is held, made on about 4,000 calculated states. With each face left out in turn, they miss those states' thermal part by 5% on average (about threefold in a rate at 250 °C). They're less sure in the most crowded states, and at a top that is no saddle. On a conductor's layer the same fits are used, and are less sure, since they were made on insulators. They're corrected there by half of their mean miss on the clean face, for that precursor or else for others. Every site is taken to cover 0.2 nm², to match the calculated one, to ignore its neighbours and to trap each molecule that strikes it while it's empty. Desorption follows from that by detailed balance. “At once” marks a constant over kT/h, about 10¹³ s⁻¹, where this theory fails and no spread is given. A reaction's rate is how fast an unreacted site is converted for good, if that were its only reaction. A product can fall back until its by-product leaves, or until a further step uses it up, which is assumed to take a second. Only the time that a site spends unreacted is counted, unless a reaction's note says otherwise, so a rate can exceed that step's. A layer's group that leaves as a molecule counts as lost only once it's in the gas. An H atom that splits off an arriving molecule on a metal is assumed not to return. The rate includes the wait for a molecule, so it can't exceed the collisions, and methods that all reach that limit may still differ on the barrier. Tunnelling, other conformers and a weakly bound molecule's free gliding are left out, so the spread isn't the whole error. These are single steps on an ideal face, and not rates of growth.", "celsius": [150, 250, 350], "pressures_Pa": {"precursor": 10, "inhibitor": 100, "co-reactant": 100}}, "surfaces": {"Cu(111)": {"is": "bare Cu(111)", "work_function_eV": {"r²SCAN+rVV10": 4.93}}, "SiOCH": {"is": "methylated amorphous SiO₂ (a model of SiOCH), with 2.8 Si–CH₃ and 1.4 OH per nm²", "note": "This is one patch of 1.5 nm² of one glass, whose sites differ from each other and from other patches'. It has strained small rings, and hollows about 5 Å deep. Its methyls are all on top, where a real low-k film also has them inside, and often pores.", "slab's_band_edges_from_the_vacuum_eV": {"r²SCAN+rVV10": {"highest_filled": -7.73, "lowest_empty": -1.43}, "HSE06-D3(BJ)": {"highest_filled": -8.57, "lowest_empty": -1.24}}}}, "precursor_on_the_clean_surfaces": {"Cu(111)": {"cell": "0.88 nm², 64 atoms before the gas, 4×4 k-points and 540 eV", "doubts": ["Some of these results are doubtful; see the notes after them."], "whole_molecule": {"held_by": "3 bonds between its C and the face's Cu and 3 bonds between its Ru and the face's Cu", "shortest_distances_Å": {"its C to the face's Cu": 1.97, "its Ru to the face's Cu": 2.8}, "its_most_stretched_bond": "Ru–C, by 7%", "bader_charge_of_the_bound_molecule_e": -0.49, "binding_energy_eV": {"r²SCAN+rVV10": -0.74, "rev-vdW-DF2": -0.19, "optB88-vdW": -0.2, "spread": "0.55 eV (74%)"}, "vibrations": "calculated", "desorption": {"log10_prefactor_per_second_at_250_C": 18.4, "log10_rate_constant_per_second": {"r²SCAN+rVV10": [10.4, 11.9, 12.9], "rev-vdW-DF2": ["at once", "at once", "at once"], "optB88-vdW": ["at once", "at once", "at once"]}}}, "fastest_reaction_by_r²SCAN+rVV10_at_250_C": {"equation": "Ru(tmm)(CO)₃ → Ru(tmm)(CO)₂* + CO*", "doubts": ["Its top is the highest structure on the lowest way through all that DFT's search calculated, and may be no true saddle.", "Some of these results are doubtful; see the notes after them."], "sort": "scission of its Ru–CO bond", "lengths_at_its_top_Å": {"Ru–C, parting": 2.1}, "bader_charge_of_the_gas's_atoms_at_its_end_e": -0.65, "reaction_energy_eV": {"r²SCAN+rVV10": -1.67, "rev-vdW-DF2": -1.08, "optB88-vdW": -1.12, "spread": "0.59 eV (35%)"}, "vibrations": "calculated", "log10_prefactor_per_second_at_250_C": 13.4, "notes_on_the_results": {"doubts": ["An approximate top stands in for its transition state, so its rate is rough. By r²SCAN+rVV10 at 250 °C its product mostly falls back, so its rate rests on the assumed further step, and would be higher if that is quicker, as when its parts move apart on the metal or one of them desorbs."]}}, "other_reactions": [{"equation": "Ru(tmm)(CO)₃ → Ru(CO)₃* + tmm*", "doubts": ["Some of these results are doubtful; see the notes after them."], "r²SCAN+rVV10": {"reaction_energy_eV": -1.66}, "notes_on_the_results": {"doubts": ["At 250 °C its product mostly falls back.", "One of its bonds parts where no saddle was located, so its saddle is that of another stage.", "Its saddle is very loose, or another motion's.", "On its path the molecule comes near its periodic image, so the values include that contact."]}}, {"equation": "Ru(tmm)(CO)₃ → C₇H₅O₃Ru* + H*, by C–H scission", "r²SCAN+rVV10": {"reaction_energy_eV": -0.54}}], "notes_on_the_results": {"doubts": ["It isn't taken as the bound molecule, as a reaction's path opens such a bond on its way. That can be easy, and a molecule that settles in that pose is held more firmly, and may face higher barriers, than is given."]}}, "SiOCH": {"whole_molecule": {"held_by": "1 hydrogen bond between its O and the face's H", "shortest_distances_Å": {"its O to the face's H": 2.1}, "bader_charge_of_the_bound_molecule_e": 0.0, "binding_energy_eV": {"r²SCAN+rVV10": -0.62, "rev-vdW-DF2": -0.55, "optB88-vdW": -0.78, "HSE06-D3(BJ)": -0.7, "ωB97M-V": -0.64, "spread": "0.23 eV (37%)"}, "vibrations": "calculated", "desorption": {"log10_prefactor_per_second_at_250_C": 17.4, "log10_rate_constant_per_second": {"r²SCAN+rVV10": [11.4, 12.6, "at once"], "rev-vdW-DF2": [12.3, "at once", "at once"], "optB88-vdW": [9.5, 11.0, 12.0], "HSE06-D3(BJ)": [10.5, 11.8, 12.7], "ωB97M-V": [11.2, 12.4, "at once"], "spread": [2.8, null, null]}}}, "fastest_reaction_by_r²SCAN+rVV10_at_250_C": {"equation": "O–H* + Ru(tmm)(CO)₃ → O–Ru(CO)₃(tmm·H)*", "doubts": ["Some of these results are doubtful; see the notes after them."], "sort": "addition of the face's O–H to its tmm ligand and its Ru", "lengths_at_its_top_Å": {"O–H, parting": 0.99, "H–C, forming": 1.87, "Ru–O, forming": 2.7}, "bader_charge_of_the_gas's_atoms_at_its_end_e": 0.73, "reaction_energy_eV": {"r²SCAN+rVV10": -0.94, "rev-vdW-DF2": -0.77, "optB88-vdW": -1.09, "HSE06-D3(BJ)": -0.95, "ωB97M-V": -1.05, "spread": "0.32 eV (34%)"}, "vibrations": "calculated", "log10_prefactor_per_second_at_250_C": 13.0, "notes_on_the_results": {"doubts": ["By r²SCAN+rVV10 at 250 °C its product mostly falls back, so its rate rests on the assumed further step, and would be higher if that is quicker.", "Its saddle is very loose, or another motion's.", "Its reaction energy is that of a lower form of the product, to which no way was calculated."]}}, "other_reactions": [{"equation": "Ru(tmm)(CO)₃ → Ru(tmm)(CO)₂* + CO", "r²SCAN+rVV10": {"reaction_energy_with_the_by_product_in_the_gas_eV": 1.17}}]}}, "inhibitor_on_the_clean_surfaces": {"Cu(111)": {"cell": "0.88 nm², 64 atoms before the gas, 4×4 k-points and 510 eV", "whole_molecule": {"held_by": "1 bond between its N and the face's Cu", "shortest_distances_Å": {"its N to the face's Cu": 2.02}, "bader_charge_of_the_bound_molecule_e": 0.04, "binding_energy_eV": {"r²SCAN+rVV10": -0.95, "rev-vdW-DF2": -0.75, "optB88-vdW": -0.8, "spread": "0.20 eV (21%)"}, "vibrations": "calculated", "desorption": {"log10_prefactor_per_second_at_250_C": 16.5, "log10_rate_constant_per_second": {"r²SCAN+rVV10": [6.3, 8.3, 9.6], "rev-vdW-DF2": [8.7, 10.2, 11.2], "optB88-vdW": [8.1, 9.7, 10.8], "spread": [2.4, 1.9, 1.6]}}}, "fastest_reaction_by_r²SCAN+rVV10_at_250_C": {"equation": "triazole → C₂H₂N₃* + H*, by N–H scission", "doubts": ["Some of these results are doubtful; see the notes after them."], "sort": "scission of its N–H bond", "lengths_at_its_top_Å": {"N–H, parting": 1.47}, "bader_charge_of_the_gas's_atoms_at_its_end_e": -0.87, "vibrations": "calculated", "log10_prefactor_per_second_at_250_C": 13.0, "notes_on_the_results": {"doubts": ["By r²SCAN+rVV10 at 250 °C its H could return within a second, so its rate holds only if that H is carried off."]}}, "other_reactions": [{"equation": "triazole → C₂H₂N₃* + H*, by C–H scission"}, {"equation": "triazole → C₂H₃N₃*, with its ring open", "doubts": ["Some of these results are doubtful; see the notes after them."], "notes_on_the_results": {"doubts": ["Its reaction energy is that of a lower form of the product, to which no way was calculated."]}}]}, "SiOCH": {"whole_molecule": {"held_by": "1 hydrogen bond between its N and the face's H and 1 hydrogen bond between its H and the face's O", "shortest_distances_Å": {"its N to the face's H": 1.66, "its H to the face's O": 1.86}, "bader_charge_of_the_bound_molecule_e": 0.04, "binding_energy_eV": {"r²SCAN+rVV10": -0.99, "rev-vdW-DF2": -0.95, "optB88-vdW": -1.11, "HSE06-D3(BJ)": -1.04, "ωB97M-V": -0.99, "spread": "0.16 eV (16%)"}, "vibrations": "calculated", "desorption": {"log10_prefactor_per_second_at_250_C": 17.3, "log10_rate_constant_per_second": {"r²SCAN+rVV10": [6.6, 8.7, 10.0], "rev-vdW-DF2": [7.1, 9.0, 10.3], "optB88-vdW": [5.2, 7.5, 9.1], "HSE06-D3(BJ)": [6.0, 8.2, 9.6], "ωB97M-V": [6.7, 8.7, 10.1], "spread": [1.9, 1.5, 1.2]}}}, "fastest_reaction_by_r²SCAN+rVV10_at_250_C": {"equation": "OH* + triazole → C₂H₂N₃* + H₂O", "sort": "condensation of its N–H with the face's O–H group", "lengths_at_its_top_Å": {"N–H, parting": 1.89, "Si–O, parting": 2.54, "H–O, forming": 0.97, "Si–N, forming": 1.78}, "reaction_energy_with_the_by_product_in_the_gas_eV": {"r²SCAN+rVV10": 0.44, "rev-vdW-DF2": 0.41, "optB88-vdW": 0.35, "HSE06-D3(BJ)": 0.36, "ωB97M-V": 0.38, "spread": "0.09 eV (20%)"}, "desorption_barrier_of_the_by_product_eV": {"r²SCAN+rVV10": 0.21, "rev-vdW-DF2": 0.14, "optB88-vdW": 0.2, "HSE06-D3(BJ)": 0.15, "ωB97M-V": 0.18, "spread": "0.07 eV (33%)"}, "vibrations": "calculated", "log10_prefactor_per_second_at_250_C": 12.1}, "other_reactions": [{"equation": "triazole → C₂H₂N₃* + H*, by N–H scission, opening one of the face's Si–O bonds", "notes_on_the_results": {"doubts": ["At 250 °C its product mostly falls back."]}}]}}, "inhibitor_layers": {"Cu(111)": {"form": "a layer of C₂H₂N₃ from triazole, held by N–Cu bonds (triazole → C₂H₂N₃* + ½ H₂)", "molecules_in_the_cell": 8, "molecules_per_nm2": 5.4, "height_Å": 3.9, "bonds_to_the_face": {"N–Cu": {"for_each_molecule": 2.4, "mean_Å": 2.02}}, "share_of_the_face_hidden_from_above": 0.95, "widest_opening_from_above_Å": 0.9, "widest_opening_with_one_missing_Å": 1.5, "energy_of_adding_the_first_eV": {"r²SCAN+rVV10": -0.91, "rev-vdW-DF2": -0.66, "optB88-vdW": -0.74, "spread": "0.25 eV (27%)"}, "loss_by_H₂": {"equation": "C₂H₂N₃* + H₂ → triazole + H*", "doubts": ["Where a top has no imaginary vibration, its softest one is taken as the reaction's.", "Some of these results are doubtful; see the notes after them."], "reaction_energy_with_the_by_product_in_the_gas_eV": {"r²SCAN+rVV10": 0.52, "rev-vdW-DF2": 0.38, "optB88-vdW": 0.58, "spread": "0.20 eV (38%)"}, "vibrations": "calculated", "log10_rate_per_molecule_per_second": {"r²SCAN+rVV10": [-7.8, -5.6, -4.1], "rev-vdW-DF2": [-8.4, -6.1, -4.5], "optB88-vdW": [-8.4, -6.1, -4.6], "spread": [0.6, 0.5, 0.5]}, "notes_on_the_results": {"doubts": ["Another proposed path, which might be lower, came to nothing in DFT.", "A stretch of its way has no located saddle, and a higher one may lie there.", "Its top has no imaginary vibration among the atoms that were moved, so it's very flat, or needs more of the face to move.", "This is of H₂'s binding. No bound state of the whole molecule was found.", "The layer is crowded, in that its weakest molecule gains 0.3 eV less than a lone one in r²SCAN+rVV10. Any one molecule's loss can relieve that, so a fast loss may only thin the layer."]}}}, "SiOCH": {"form": "a layer of C₂H₂N₃ from triazole, held by N–Si bonds, in place of some of the face's OH (triazole + OH* → C₂H₂N₃* + H₂O)", "doubts": ["Some of these results are doubtful; see the notes after them."], "molecules_in_the_cell": 1, "molecules_per_nm2": 0.7, "height_Å": 1.6, "bonds_to_the_face": {"N–Si": {"for_each_molecule": 1.0, "mean_Å": 1.75}}, "share_of_the_face_hidden_from_above": 0.14, "widest_opening_from_above_Å": 11.1, "face's_protons_left_in_the_cell": {"O–H": 1}, "energy_of_adding_the_first_eV": {"r²SCAN+rVV10": 0.35, "rev-vdW-DF2": 0.34, "optB88-vdW": 0.26, "HSE06-D3(BJ)": 0.29, "ωB97M-V": 0.29, "spread": "0.09 eV (26%)"}, "notes_on_the_results": {"doubts": ["By r²SCAN+rVV10 this form wouldn't be taken up in 100 s at 100 Pa and then stay for a second, between 100 and 300 °C, so the layer may not form.", "The layer that we call full hides 14% of the face, not counting the face's own groups, and has an opening 11.1 Å wide. Molecules in another form might fill that."]}}}, "precursor_on_a_full_layer": {"Cu(111)": {"cell": "1.48 nm², with 164 atoms in the slab and its layer, 2×2 k-points and a cutoff of 540 eV", "not_searched": ["The clean face's reaction Ru(tmm)(CO)₃ → C₇H₅O₃Ru* + H*, by C–H scission wasn't searched here."], "whole_molecule": {"held_by": "no bond or hydrogen bond, going by distances", "shortest_distances_Å": {"its H to an inhibitor's N": 2.65}, "height_of_its_Ru_above_the_undisturbed_layer's_highest_heavy_atom_Å": 4.0, "bader_charge_of_the_bound_molecule_e": 0.01, "binding_energy_eV": {"r²SCAN+rVV10": -0.46, "rev-vdW-DF2": -0.41, "optB88-vdW": -0.58, "spread": "0.17 eV (37%)"}, "vibrations": "estimated", "desorption": {"log10_rate_constant_per_second": {"r²SCAN+rVV10": ["at once", "at once", "at once"], "rev-vdW-DF2": ["at once", "at once", "at once"], "optB88-vdW": [12.0, "at once", "at once"]}}}, "fastest_reaction_by_r²SCAN+rVV10_at_250_C": {"equation": "[C₂H₂N₃]* + Ru(tmm)(CO)₃ → [C₂H₂N₃]Ru(tmm)(CO)₂* + CO, where the inhibitor's group is in square brackets", "doubts": ["Some of these results are doubtful; see the notes after them."], "sort": "an attack at a lone pair of the inhibitor's N", "lengths_at_its_top_Å": {"Ru–C, parting": 2.6, "Ru–N, forming": 2.17}, "reaction_energy_with_the_by_product_in_the_gas_eV": {"r²SCAN+rVV10": 0.53, "rev-vdW-DF2": 0.49, "optB88-vdW": 0.26, "spread": "0.27 eV (51%)"}, "desorption_barrier_of_the_by_product_eV": {"r²SCAN+rVV10": 0.3, "rev-vdW-DF2": 0.24, "optB88-vdW": 0.32, "spread": "0.08 eV (27%)"}, "vibrations": "estimated", "log10_prefactor_per_second_at_250_C": 13.7, "notes_on_the_results": {"doubts": ["Its saddle wasn't followed down to the reactants and the products."]}}, "other_reactions": [{"equation": "Ru(tmm)(CO)₃ → Ru(tmm)(CO)₂* + CO*", "doubts": ["Some of these results are doubtful; see the notes after them."], "r²SCAN+rVV10": {"reaction_energy_eV": -0.36}, "notes_on_the_results": {"doubts": ["The search moved inhibitors by up to 1.8 Å across the face, and the energies include that. No barrier to those moves was calculated, so the layer may block more than this shows."]}}]}, "SiOCH": "It wasn't calculated, since this layer isn't shown to stay at any of these temperatures, by any of the methods."}, "precursor_on_a_layer_with_one_molecule_missing": {"Cu(111)": {"cell": "1.48 nm², with 157 atoms in the slab and its layer, 2×2 k-points and a cutoff of 540 eV", "doubts": ["Some of these results are doubtful; see the notes after them."], "not_searched": ["The clean face's reaction Ru(tmm)(CO)₃ → C₇H₅O₃Ru* + H*, by C–H scission wasn't searched here.", "The products of scission of its Ru–tmm bond didn't keep their bonds as DFT relaxed them."], "whole_molecule": {"held_by": "no bond or hydrogen bond, going by distances", "shortest_distances_Å": {"its O to the face's Cu": 3.25}, "height_of_its_Ru_above_the_undisturbed_layer's_highest_heavy_atom_Å": 2.1, "bader_charge_of_the_bound_molecule_e": -0.01, "binding_energy_eV": {"r²SCAN+rVV10": -0.61, "rev-vdW-DF2": -0.43, "optB88-vdW": -0.72, "spread": "0.29 eV (48%)"}, "vibrations": "estimated", "desorption": {"log10_prefactor_per_second_at_250_C": 17.6, "log10_rate_constant_per_second": {"r²SCAN+rVV10": [11.7, 12.8, "at once"], "rev-vdW-DF2": ["at once", "at once", "at once"], "optB88-vdW": [10.4, 11.8, 12.7]}}}, "notes_on_the_results": {"doubts": ["The search moved inhibitors by up to 1.5 Å across the face, and the energies include that. No barrier to those moves was calculated, so the layer may block more than this shows."]}}, "SiOCH": "It wasn't calculated, since this layer isn't shown to stay at any of these temperatures, by any of the methods."}, "comparison": {"about": "These are calculated steps on ideal slabs, and no forecast of whether or where a film grows, even where the methods agree. A rule that we built on such steps called 22 of 50 published cases of selective deposition rightly (44%), where always saying “no selectivity” gets 25. What follows comes from the same states as the rates above. The precursor's uptake is how often an empty site gains it for at least a second. Where the bound molecule stays that long, every collision is assumed to count, less any that a calculated saddle before that state turns back. Otherwise it's the collisions times the chance of its likeliest reaction that leaves its central atom there. It has a range where a product can fall back or carry that atom off, or where the whole molecule, if it ignored its neighbours, would fill most sites but leaves within a second, as the further step that uses that state up takes a second or no time. Where r²SCAN+rVV10 has a by-product leave within that second, its calculated exit is the further step, and gives no range. By our own criterion the inhibitor stays where a lone molecule takes the layer's form within 100 s at 100 Pa, and then can't return to the gas within a second. A form that loses an H to a metal, or an acidic one to a bare metallic nitride's N or a metal's adsorbed O (whose hop to the metal is assumed), stays instead unless it's over 0.2 eV uphill in free energy, with that H adsorbed or gone as H₂ at 0.1 Pa, and always where we lack the H's energy. The layer is then taken to be complete, unless heat removes one of its molecules, or takes one over the top of a scission on a metal (other than a β hydrogen's), within a second, which may only thin it, and the precursor then has no rate. Nor has it where a form that wouldn't last crosses such a top, or loses one of two fragments other than H, sooner than it returns to the gas. Otherwise, where no form stays the surface is taken to be clean, though a few molecules may still break there, and where only another form does, whose layer wasn't calculated, the precursor has no rate. A layer is full by our own cut-off on what a further molecule gains, and a missing molecule's site is as it was before the inhibitor came. Further bonds, cross-links and reactions of a molecule's leftover ligands are left out, and only a few sorts of loss were searched. A form that has given off a by-product is assumed not to return, though on a hydroxylated oxide it might, by taking a neighbouring OH's proton.", "the_inhibitor's_fate": {"Cu(111)": {"note": "These leave out its decomposition, which has no calculated rate.", "r²SCAN+rVV10": ["stays unless it decomposes", "stays unless it decomposes", "stays unless it decomposes"], "rev-vdW-DF2": ["stays but may not fill its layer", "stays but may not fill its layer", "stays but may not fill its layer"], "optB88-vdW": ["stays unless it decomposes", "stays but may not fill its layer", "stays but may not fill its layer"]}, "SiOCH": {"r²SCAN+rVV10": ["reacts too slowly to stay", "reacts too slowly to stay", "reacts too slowly to stay"], "rev-vdW-DF2": ["reacts too slowly to stay", "reacts too slowly to stay", "reacts too slowly to stay"], "optB88-vdW": ["reacts too slowly to stay", "reacts too slowly to stay", "reacts too slowly to stay"], "HSE06-D3(BJ)": ["reacts too slowly to stay", "reacts too slowly to stay", "reacts too slowly to stay"], "ωB97M-V": ["reacts too slowly to stay", "reacts too slowly to stay", "reacts too slowly to stay"]}}, "log10_of_the_precursor's_uptake_on_Cu(111)_over_that_on_SiOCH": {"without the inhibitor": {"r²SCAN+rVV10": [10.9, "8.8 to 10.2", "5.8 to 11.0"], "rev-vdW-DF2": [6.0, "2.7 to 7.3", "0.8 to 8.3"], "optB88-vdW": ["3.1 to 5.0", "0.7 to 5.3", "-1.4 to 6.6"], "spread": [7.8, 8.1, 7.2]}}, "at_250_C": {"the inhibitor": "By r²SCAN+rVV10, on Cu(111) the inhibitor stays unless it decomposes, and on SiOCH it reacts too slowly to stay. On Cu(111) the layer's form lasts only if the H that it loses is carried off. On Cu(111) no rate is given for the layer's loss by heat. On SiOCH the inhibitor would react in about 10^4.9 s, so a longer dose or a slightly lower barrier would leave some of it.", "without the inhibitor": "By r²SCAN+rVV10, on Cu(111) the precursor is taken up by reacting (Ru(tmm)(CO)₃ → Ru(tmm)(CO)₂* + CO*), at very roughly 10^3 s⁻¹, or at about 10^4 s⁻¹ if the product of another path (Ru(tmm)(CO)₃ → Ru(CO)₃* + tmm*), which can fall back, is used up at once. On Cu(111) the top is approximate, so the rate is rough. On SiOCH the precursor is taken up by reacting (O–H* + Ru(tmm)(CO)₃ → O–Ru(CO)₃(tmm·H)*), at about 10^-6 s⁻¹. On SiOCH that reaction may have an easier way than the one that is given, so the rate may be too low. Its calculated uptake is at least tenfold faster on Cu(111) by r²SCAN+rVV10 and rev-vdW-DF2, but left undecided between the two by optB88-vdW."}}, "run_times": {"about": "Measured hours of all the calculations that this pair draws on, most of which other records share. A card is a GPU.", "programs": ["dft", "dft", "PET-MAD-S 1.6.0", "dft-python", "simple-dftd3 1.7"], "r²SCAN+rVV10": {"core_hours": 2196.23, "card_hours": 0.31}, "rev-vdW-DF2": {"core_hours": 267.73}, "optB88-vdW": {"core_hours": 292.19}, "HSE06-D3(BJ)": {"core_hours": 2.05, "card_hours": 0.1}, "ωB97M-V": {"core_hours": 4.75, "card_hours": 0.2}, "searches, and other runs": {"core_hours": 873.89, "card_hours": 0.28}}}